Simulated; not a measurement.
{"formula": "C8H12FeKN8", "space_group": "C2/c", "property": "relaxed structure and formation energy", "method": {"name": "r²SCAN+rVV10", "program": "dft", "known_error": "On molecular and organic crystals with hydrogen in our tests, none with a Hubbard U, it put 14 formation energies 0.1 eV per atom below their measured enthalpies, and made volumes 5% too small, on average. Its competing phases and elements may have used one too. Put on one zero, their energies agreed within 0.13 meV per atom in nine of ten, but about one magnetic run in fifty ended in another state."}, "notes": ["DFT took every step of the relaxation. No distortion of lower symmetry was looked for, except any that an order of spins or orbitals brings, so the crystal may be unstable against one.", "The hull is built from a list of measured and predicted phases of these elements, in the same method. Most of those were relaxed by a learned potential and then loosely by DFT, which in a few left the potential's cell as it was.", "In our tests the cohesive energies of 22 transition metals missed by 0.4 eV per atom on average, and a compound carries its elements' errors in proportion.", "The formation energy leaves out zero-point energy, which matters with so much hydrogen, and in our tests those of compounds rich in N–H bonds lay 0.06 to 0.19 eV per atom below their measured enthalpies.", "An organic compound can lie far above the hull and still keep, since its bonds change only over high barriers.", "The groups are judged by their atoms' distances, and leave out bonds to metals.", "A label such as C1 counts that element's sites, in the structure's order.", "Our list of phases has no other structure of this formula, so none was compared.", "Without a U, the gap in r²SCAN+rVV10 of a compound with moments on an open d shell can be several times too narrow.", "r²SCAN+rVV10 can choose the wrong magnetic order, or give one to a crystal that really has none."], "caution": "Some of these results are doubtful; see the notes after them.", "structure": {"cell": {"a": 13.41, "b": 7.689, "c": 13.509, "beta": 108.28}, "sites": [["K", "4e", 0, 0.2049, 0.25], ["Fe", "4c", 0.25, 0.25, 0], ["C", "8f", 0.0869, 0.3748, 0.6447], ["C", "8f", 0.1294, 0.2, 0.0417], ["C", "8f", 0.1959, 0.1208, 0.8738], ["C", "8f", 0.1902, 0.4646, 0.9368], ["N", "8f", 0.0552, 0.171, 0.0661], ["N", "8f", 0.1348, 0.2265, 0.6064], ["N", "8f", 0.1648, 0.0395, 0.7975], ["N", "8f", 0.1549, 0.4033, 0.3996], ["H", "8f", 0.0147, 0.3297, 0.6568], ["H", "8f", 0.0836, 0.1823, 0.5368], ["H", "8f", 0.0695, 0.4778, 0.5867], ["H", "8f", 0.1494, 0.1271, 0.6607], ["H", "8f", 0.1417, 0.4211, 0.7175], ["H", "8f", 0.2045, 0.2588, 0.5952]], "relaxed_in": "r²SCAN+rVV10", "before_relaxation": {"source": "a measured one from the Crystallography Open Database", "space_group": "C2/c", "cell": {"a": 13.702, "b": 7.9, "c": 13.703, "beta": 108.64}, "sites": [["K", "4e", 0, 0.2125, 0.25], ["Fe", "4c", 0.25, 0.25, 0], ["C", "8f", 0.0972, 0.3712, 0.6418], ["C", "8f", 0.1318, 0.206, 0.0447], ["C", "8f", 0.1855, 0.1235, 0.8747], ["C", "8f", 0.189, 0.4605, 0.9341], ["N", "8f", 0.0611, 0.1795, 0.0703], ["N", "8f", 0.1299, 0.2128, 0.6044], ["N", "8f", 0.149, 0.0476, 0.8007], ["N", "8f", 0.1557, 0.4132, 0.3961], ["H", "8f", 0.037, 0.347, 0.657], ["H", "8f", 0.0866, 0.183, 0.551], ["H", "8f", 0.092, 0.455, 0.589], ["H", "8f", 0.1339, 0.131, 0.6496], ["H", "8f", 0.149, 0.401, 0.702], ["H", "8f", 0.184, 0.226, 0.596]]}}, "values": {"formation_energy_eV_per_atom": -0.087, "energy_above_hull_meV_per_atom": 181, "cohesive_energy_eV_per_atom": 4.55, "band_gap_eV": 0.91, "gap_is_direct": true, "least_direct_gap_eV": 0.91, "density_g_per_cm3": 1.58, "volume_Å3_per_atom": 11.02, "magnetic_order": "ferromagnetic", "kind_of_order_is_decided_in_this_method": false, "net_moment_μB_per_formula_unit": 1.0, "covalent_groups_of_non_metals_per_formula_unit": {"CH6N": 2, "CN": 6}, "dimensions_of_bonding": 3, "is_polar": false, "nearest_neighbours_Å": {"N–H": 1.02, "C–H": 1.09, "C–N": 1.16, "Fe–C": 1.91, "K–N": 2.82}, "neighbours": {"K": "6 N (4 at 2.82 and 2 at 2.84 Å)", "Fe": "6 C at 1.91 Å [FeC₆ octahedron, angles 86 to 94°]", "C1": "3 H at 1.09 Å and 1 N at 1.48 Å", "C2, C3 and C4": "1 N at 1.16 to 1.17 Å and 1 Fe at 1.91 Å (N–C–Fe 178 to 179°)", "N1, N3 and N4": "1 C at 1.16 to 1.17 Å and 1 K at 2.82 to 2.84 Å", "N2": "3 H (1 at 1.02 and 2 at 1.03 Å) and 1 C at 1.48 Å", "H1, H3 and H5": "1 C at 1.09 Å", "H2 and H4": "1 N at 1.03 Å, facing 1 N at 1.92 to 1.94 Å (N–H···N 152°)", "H6": "1 N at 1.02 Å, facing 1 N at 2.24 Å (N–H···N 131°)"}, "lowest_mixture_of_other_formulas": [{"formula": "NH3", "space_group": "P2_13", "share_of_atoms": 0.4, "formation_energy_eV_per_atom": -0.365, "structure_is_from": "the Materials Project"}, {"formula": "C3H6N6", "space_group": "P2_1/c", "share_of_atoms": 0.25, "formation_energy_eV_per_atom": -0.23}, {"formula": "C", "share_of_atoms": 0.2}, {"formula": "K2CN2", "space_group": "C2/m", "share_of_atoms": 0.083, "formation_energy_eV_per_atom": -0.634, "structure_is_from": "the Materials Project"}, {"formula": "FeN", "space_group": "F-43m", "share_of_atoms": 0.067, "formation_energy_eV_per_atom": -0.187, "structure_is_from": "the Materials Project"}], "energy_above_that_mixture_meV_per_atom": 181}, "measured": ["Measured at 193 K: a = 13.702 Å, b = 7.900 Å, c = 13.703 Å and β = 108.64° (Xu et al., Dalton Trans., 2015; COD 7036888). The relaxed volume is 5.9% smaller. In the measured cell, the relaxed fractional coordinates put every atom but H within 0.25 Å of its measured place, and every H within 0.39 Å. A measured place of H is often rough, above all where it was found with X-rays, which hardly see H and put it too near the atom that it is bonded to.", "Measured: volume 11.71 Å³/atom (193 K, diffraction)."], "notes_on_the_results": {"notes": ["Its volume ends 6% smaller than in the measured structure from which it began.", "The formation energy is relative to bcc K, ferromagnetic bcc Fe, graphite, N₂ molecules and H₂ molecules.", "The magnetic order is undecided, since the lowest states are too close to rank with confidence. The spins lie 7.7 Å or more apart and hardly couple, so they would be paramagnetic at all but the lowest temperatures.", "The band gap is direct, at the zone-boundary point k = (1, 0, 0). Both edges of the gap belong to the minority spin. Here k is in the reciprocal axes of the conventional cell."]}, "run_times": {"relaxation_and_ground_state": ["The learned potential PET-OMat, first guess at the structure, which DFT may not use (60 atoms): 28 s on 4 vCPUs (AMD EPYC).", "r²SCAN+rVV10 single point, 25 runs: from 10 s (60 atoms, 24 k-points, light settings) to 75 s (60 atoms, 120 k-points, spin-polarised) on 16 vCPUs (AMD EPYC), summing to 14 min.", "r²SCAN+rVV10 relaxation, 12 runs (spin-polarised): from 29 s (60 atoms, 36 k-points, 2 steps) to 2.8 min (120 atoms, 36 k-points, 2 steps) on 16 vCPUs (AMD EPYC), summing to 15 min.", "r²SCAN+rVV10 single point with band energies, 2 runs (60 atoms, 72 k-points, spin-polarised): 54 s (bands at 5 k-points) and 77 s (bands at 77 k-points) on 16 vCPUs (AMD EPYC).", "Together these used 8.3 vCPU-hours."]}}